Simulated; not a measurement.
{"formula": "K3In2I5", "space_group": "C2/m", "property": "electric field gradients and quadrupole couplings", "method": {"name": "r²SCAN+rVV10", "program": "dft", "known_error": "In our tests on 74 crystals, 83 quadrupole couplings of various elements lay typically 10% from the measured ones, and within 25% four times in five, though small ones can be far off."}, "notes": ["The gradients are for atoms at rest. Vzz is the tensor's principal value of largest size. A coupling is the size of eQVzz/h, for the isotope's tabulated quadrupole moment Q (Stone, IAEA, INDC(NDS)-0833, 2021). A site's number counts its element's sites in the structure's order.", "Spin–orbit coupling is left out, which can move the gradients at and beside In and I. In our tests it moved some heavy elements' by next to nothing, and Bi's in Bi₂Se₃ by over half.", "The remaining notes are on the crystal's structure and ground state.", "The gap of a halide in r²SCAN+rVV10 is typically 25 to 35% too narrow, by our tests."], "structure": {"cell": {"a": 16.338, "b": 4.923, "c": 12.097, "beta": 119.47}, "sites": [["K", "2a", 0, 0, 0], ["K", "4i", 0.1995, 0, 0.7985], ["In", "4i", 0.4002, 0, 0.5984], ["I", "2c", 0, 0, 0.5], ["I", "4i", 0.1994, 0, 0.3007], ["I", "4i", 0.4004, 0, 0.101]], "relaxed_in": "r²SCAN+rVV10", "starting_structure": "a calculated one from the Alexandria database"}, "values": {"sites": {"K1": {"Vzz_1e21_V_per_m2": 0.08, "asymmetry": 0.8, "isotope": "39K", "quadrupole_coupling_size_MHz": 0.116, "highest_NQR_line_MHz": 0.064}, "K2": {"Vzz_1e21_V_per_m2": 0.065, "asymmetry": 0.79, "isotope": "39K", "quadrupole_coupling_size_MHz": 0.094, "highest_NQR_line_MHz": 0.052}, "In": {"Vzz_1e21_V_per_m2": 0.36, "asymmetry": 0.14, "isotope": "115In", "quadrupole_coupling_size_MHz": 6.74, "highest_NQR_line_MHz": 1.12}, "I1": {"Vzz_1e21_V_per_m2": -10.1, "asymmetry": 0.03, "Vzz_axis": "towards a neighbouring K", "isotope": "127I", "quadrupole_coupling_size_MHz": 168, "highest_NQR_line_MHz": 50.4}, "I2": {"Vzz_1e21_V_per_m2": 0.93, "asymmetry": 0.15, "Vzz_axis": "along c", "isotope": "127I", "quadrupole_coupling_size_MHz": 15.4, "highest_NQR_line_MHz": 4.6}, "I3": {"Vzz_1e21_V_per_m2": 4.93, "asymmetry": 0.06, "Vzz_axis": "along its bonds to In and K", "isotope": "127I", "quadrupole_coupling_size_MHz": 82.0, "highest_NQR_line_MHz": 24.6}}}, "ground_state": {"method": "r²SCAN+rVV10", "program": "dft", "energy_above_hull_meV_per_atom": 31, "magnetic_order": "none"}, "notes_on_the_results": {"notes": ["By Löwdin's projections, I1's p orbital along the axis of Vzz holds 1.90 electrons, and the two across it 1.74 each on average; I2's p orbital along the axis of Vzz holds 1.83 electrons, and the two across it 1.83 each on average; I3's p orbital along the axis of Vzz holds 1.83 electrons, and the two across it 1.91 each on average. These counts move charge from anions to cations, so they compare only between sites with like neighbours, and to about 0.03 electron. In our tests an imbalance of under 0.2 electron followed the gradient poorly."]}, "run_times": {"this_property": ["r²SCAN+rVV10 single point with electric field gradients (10 atoms, 108 k-points): 12 s on 16 vCPUs (Intel Xeon).", "r²SCAN+rVV10 single point (10 atoms, 108 k-points): 21 s on 16 vCPUs (Intel Xeon).", "Together these used 8.8 vCPU-minutes."]}}